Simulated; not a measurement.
{"formula": "Mg8PtGe2", "space_group": "C2/m", "property": "plasma frequency and Fermi velocity", "method": {"name": "r²SCAN", "program": "The DFT code and BoltzTraP2 26.3.1", "known_error": "In our tests on 28 metals, its plasma frequencies missed the measured ones by 13% in the median and were mostly too high, most of all in the magnets Fe and FeSn, at 1.7 and 2.6 times the measured."}, "notes": ["BoltzTraP2 interpolated the bands from 2071 irreducible k-points. The sums over the Fermi surface are at 300 K, without spin–orbit coupling. The plasma frequency is Drude's, unscreened. All electrons are taken to have one mean free path λ, which isn't calculated. Correlations that make electrons heavier are left out."], "values": {"plasma_frequency_eV": 3.37, "rms_fermi_velocity_1e5_m_per_s": 6.41, "resistivity_times_mean_free_path_1e-16_ohm_m2": 29.1, "lowest_plasma_frequency_eV": 2.94, "highest_plasma_frequency_eV": 3.82, "resistivity_times_mean_free_path_along_best_axis_1e-16_ohm_m2": 23.4, "resistivity_times_mean_free_path_along_worst_axis_1e-16_ohm_m2": 37.9}, "structure": {"cell": {"a": 15.855, "b": 4.461, "c": 6.631, "beta": 113.12}, "sites": [["Mg", "4i", 0.0915, 0, 0.4369], ["Mg", "4i", 0.1614, 0, 0.9432], ["Mg", "4i", 0.3114, 0, 0.719], ["Mg", "4i", 0.4728, 0, 0.1959], ["Pt", "2a", 0, 0, 0], ["Ge", "4i", 0.3208, 0, 0.3165]], "relaxed_in": "r²SCAN", "starting_structure": "a calculated one from the Alexandria database"}, "ground_state": {"method": "r²SCAN", "program": "dft", "energy_above_hull_meV_per_atom": 96, "magnetic_order": "none"}, "notes_on_the_results": {"notes": ["The plasma frequency is 3.82 eV along b, 3.30 at 13° from a and 2.94 at 13° from the normal to the ab plane, with a root mean square of 3.37. On their own k-mesh, these sums have 0.21 states per eV and atom at the Fermi level.", "The resistivity times λ is 23.4 × 10⁻¹⁶ Ω m² along b, 29.3 at 19° from a and 37.9 at 19° from the normal to the ab plane, with a harmonic mean of 29.1."]}, "run_times": {"this_property": ["r²SCAN single point with band energies, 7 runs (11 atoms, 243 k-points): from 7 s (bands at 296 k-points) to 38 s (bands at 2,071 k-points) on 16 vCPUs (AMD EPYC), summing to 2.1 min.", "BoltzTraP2, band interpolation and Boltzmann transport, 4 runs (11 atoms): from 6 s (5 bands, 112 irreducible k-points) to 31 s (6 bands, 2,071 irreducible k-points) on 4 vCPUs (AMD EPYC), summing to 54 s.", "Together these used 37 vCPU-minutes."]}}